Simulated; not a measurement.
{"formula": "Ca2TiO4", "space_group": "Fddd", "property": "effective masses", "method": {"name": "r²SCAN without spin–orbit coupling or phonons, as the bare bands' conductivity masses, averaged over each edge's carriers at 300 K", "program": "The DFT code and BoltzTraP2 26.3.1", "known_error": "We have no test on bands as narrow as its holes', whose masses depend strongly on the functional, and whose real carriers often hop as small polarons, while in our tests the electrons' masses of 12 semiconductors were 8% off HSE06's."}, "notes": ["A carrier's mass is the harmonic mean over directions.", "The distance to the next band is the least at one k-point, among the states within 0.1 eV of the edge.", "Coordinates of k are in the reciprocal axes of the conventional cell.", "The remaining notes are on the crystal's structure and ground state.", "In a wide-gap oxide of Ti, V, Nb, Ta, Mo or W, the gap in r²SCAN is typically 0 to 15% below the measured edge of absorption, by our tests."], "caution": "The crystal's structure or ground state is in some doubt; see the notes after the results.", "structure": {"origin_choice": 2, "cell": {"a": 6.374, "b": 10.242, "c": 12.304}, "sites": [["Ca", "16f", 0.125, 0.4365, 0.125], ["Ti", "8a", 0.125, 0.125, 0.125], ["O", "32h", 0.0361, 0.2596, 0.4498]], "relaxed_in": "r²SCAN", "starting_structure": "a calculated one from the Alexandria database"}, "values": {"electron_mass_mₑ": 0.72, "electron_masses_by_direction_mₑ": {"along a": 0.64, "along b": 0.68, "along c": 0.86}, "electron_density_of_states_mass_mₑ": 0.7, "effective_density_of_conduction_states_at_300_K_per_cm3": 1.5e+19, "conduction_bottom_at": "Γ", "distance_to_the_next_conduction_band_eV": 0.91, "hole_mass_mₑ": 3.3, "hole_masses_by_direction_mₑ": {"along a": 2.8, "along c": 3.2, "along b": 4.1}, "hole_density_of_states_mass_mₑ": 5.2, "effective_density_of_valence_states_at_300_K_per_cm3": 2.9e+20, "valence_top_at": "near k = (0, 0.54, 0)", "distance_to_the_next_valence_band_eV": 0.0}, "ground_state": {"method": "r²SCAN", "program": "dft", "energy_above_hull_meV_per_atom": 47, "magnetic_order": "none"}, "notes_on_the_results": {"notes": ["The remaining notes are on the crystal's structure and ground state.", "The crystal lies 47 meV per atom above another structure of this formula, one built by analogy with a form of Ca₂GeO₄, in space group Pnma."]}, "run_times": {"this_property": ["r²SCAN single point with band energies, 2 runs (14 atoms, 45 k-points): 6 s (bands at 1 k-point) and 15 s (bands at 57 k-points) on 4 vCPUs (AMD EPYC).", "r²SCAN single point with band energies, 4 runs (14 atoms, 45 k-points): from 13 s (bands at 290 k-points) to 16 s (bands at 320 k-points) on 16 vCPUs (AMD EPYC), summing to 57 s.", "BoltzTraP2, band interpolation and Boltzmann transport (14 atoms, 7 bands, 523 irreducible k-points): 7 s on 4 vCPUs (AMD EPYC).", "Together these used 17 vCPU-minutes."]}}